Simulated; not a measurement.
{"formula": "AgV3O8", "space_group": "C2/m", "property": "magnetic ground state among collinear orders", "method": {"name": "r²SCAN", "program": "dft", "known_error": "On insulators without a U in our tests, it told rightly whether a magnet has a net moment or is an antiferromagnet in 124 of 135, missed measured ordered moments by 0.4 μB on average, and gave an order to 9 of 22 that really have none. Its competing phases and elements may have used any of our builds. Put on one zero, their energies agreed within 0.13 meV per atom in nine of ten, but about one magnetic run in fifty ended in another state."}, "notes": ["r²SCAN puts Cu's and Ag's filled d levels too high, so such a compound's gap is typically 0.8 to 1.5 eV too narrow, and can close."], "caution": "Some of these results are doubtful; see the notes after them.", "structure": {"cell": {"a": 8.609, "b": 5.506, "c": 7.072, "beta": 94.82}, "sites": [["Ag", "2a", 0, 0, 0], ["V", "2c", 0, 0, 0.5], ["V", "4i", 0.3432, 0, 0.2831], ["O", "4i", 0.2067, 0, 0.4472], ["O", "4i", 0.2518, 0, 0.0724], ["O", "8j", 0.0419, 0.2363, 0.6879]], "relaxed_in": "r²SCAN", "starting_structure": "a calculated one from the Open Quantum Materials Database"}, "values": {"magnetic_order": "none", "kind_of_order_is_decided_in_this_method": true, "net_moment_μB_per_formula_unit": 0.0}, "ground_state": {"method": "r²SCAN", "program": "dft", "energy_above_hull_meV_per_atom": 70}, "notes_on_the_results": {"notes": ["The crystal lies 70 meV per atom above another structure of this formula, one from Alexandria in space group P2_1/m.", "No lower state came from starting with parallel or opposed spins."]}}